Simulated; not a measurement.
{"material": "amorphous SiO₂/largely crystalline HfO₂ with an oxide layer of 75% Lu and 25% Ga", "family": "dipole layers between amorphous silica and largely crystalline hafnia", "design": {"dopant": "Ga", "codopant": "Lu", "share": 75}, "added_cations_1e14_per_cm2": {"Ga": 1.81, "Lu": 5.44}, "method": "Learned potentials made this structure. NEP89 quenched the two films, and PET-MAD relaxed them, and then, with every mass set to 25 u, melted the middle of the stack at 5000 K, held it at 3200 K for 4.5 ps, cooled it to 1400 K in 9 ps and then to 100 K, and relaxed it. r²SCAN at 500 eV (PAW, Γ point, dipole correction) then relaxed it for up to 12 steps, towards 0.12 eV/Å. Atoms tagged 0 stayed where the potentials put them, and those tagged 2 moved as one body. The undoped stacks' and crystalline oxides' values were calculated beforehand in the DFT code, with the same PAW files. A threshold shift is the vacuum step of a blank, which is the same stack with a layer of HfO₂, less this stack's.", "check_against_measurements": "This method missed its check: for six elements, differences between mean shifts were 0.32 V off, where 0.25 was allowed and predicting no change gives 0.44. That supports a large change's direction, and not its size. The other quantities are unchecked. No measured shift was compared for Ga. No measured shift was compared for Lu.", "limits": "There is no silicon channel, gate metal or fixed charge, and the layer was put at the interface by hand. The potentials have no explicit long-range electrostatics. PET-MAD's energies favour large dipoles more than r²SCAN's do, so it probably exaggerates differences between layers. The slab's free faces can set its gap. The melt's height is fixed by an assumed volume for each oxide, which the added thickness mostly repeats.", "note": "This is one small glass. Its step scatters from glass to glass by 0.6 to 1.2 V, depending on the layer, so only the mean of many is a prediction. A state's shares are as the DFT code divides it among the atoms, and another division would give other shares.", "zero_of_the_shifts": "The blank only adds HfO₂ to HfO₂, which should shift nothing, yet its vacuum step lies 0.26 ± 0.05 V from that of the stack with no layer, for an unknown cause. So the zero of these shifts is unsure by about that much, and those from the blank were mostly more negative than the measured ones. This layer's mean shift is negative from the blank and positive from the stack with no layer, so the calculation doesn't show which way it moves a threshold.", "threshold_shift_of_all_cells_V": {"mean": -0.138, "standard_error": 0.07, "cells": 128, "mean_from_the_stack_with_no_layer": 0.127}, "r2SCAN": {"vacuum_step_hafnia_less_silica_eV": -0.506, "slab_gap_eV": 4.299, "highest_filled_state_shares": {"Si": 0.0, "O": 0.94, "Hf": 0.04, "Lu": 0.01, "Ga": 0.0}, "lowest_empty_state_shares": {"Si": 0.12, "O": 0.64, "Hf": 0.08, "Lu": 0.09, "Ga": 0.07}, "threshold_shift_V": -1.407, "largest_force_left_eV_per_angstrom": 0.089, "dopants": {"Ga": {"effective_coordination_number": 3.88, "oxygen_bond_angstrom": 1.852, "share_of_its_oxygens_on_Si": 0.5, "share_of_its_oxygens_on_Hf": 0.25}, "Lu": {"effective_coordination_number": 5.03, "oxygen_bond_angstrom": 2.207, "share_of_its_oxygens_on_Si": 0.54, "share_of_its_oxygens_on_Hf": 0.42}}, "Si_O_Si_bridges": 40, "oxygens_on_one_Si": 16, "O_O_bonds": 0}, "structure_from_the_learned_potentials": {"cell_angstrom": [10.5, 10.5, 29.0], "elements": "Si Si O O O O Si Si O Si Si Si O O Si O O O O O Si Si Si O Si Si O O Si Si O Si O O O O O Si Si O O O O O O O O O O O Si O Si O O O Si O O O Si O O O O O O O O Si Si O O O O O O O O Hf Hf O Hf Hf O O Hf O O Hf Hf O O O Hf O O O O O O O Hf O O Hf Hf Hf Hf O O Hf Hf O O O Hf Hf O O O O O O Hf O O Hf Hf O O O O Hf O O Hf O O O Hf O Hf O O Lu Ga O Lu Ga O O Lu O O Lu O O O Lu O Lu O O", "tags": "01010001011101111101010101100000111011110001101110110101101000011001101012222211222222211221121212121111111222211221222111212212121221111122111111111111111111111111", "positions_angstrom": [[0.085, 1.847, 6.292], [0.999, 8.038, 9.266], [5.733, 1.923, 8.955], [1.807, 3.284, 11.641], [9.48, 2.924, 5.661], [9.494, 8.159, 6.232], [8.336, 3.964, 6.288], [1.777, 10.458, 16.39], [6.788, 7.422, 6.002], [3.406, 2.986, 11.431], [6.832, 1.465, 10.028], [1.142, 2.354, 14.922], [6.843, 3.628, 5.713], [3.543, 6.758, 11.577], [4.639, 7.944, 11.282], [0.38, 2.925, 16.276], [6.276, 7.833, 11.501], [2.148, 9.115, 15.656], [8.656, 5.58, 6.184], [8.337, 5.879, 10.654], [0.212, 9.227, 6.583], [0.515, 4.16, 11.186], [4.4, 2.756, 8.56], [9.782, 4.264, 12.264], [8.275, 7.118, 6.664], [8.796, 7.122, 9.716], [1.352, 8.284, 10.857], [4.267, 8.167, 5.221], [3.259, 9.254, 5.971], [3.869, 7.798, 8.339], [1.657, 8.867, 5.86], [5.261, 3.991, 5.974], [8.273, 2.168, 15.983], [4.173, 9.098, 12.3], [1.657, 7.272, 13.315], [4.216, 2.88, 5.349], [1.965, 3.736, 14.622], [5.655, 10.152, 15.918], [6.106, 3.394, 12.558], [3.65, 3.323, 9.845], [1.594, 2.156, 5.743], [10.28, 0.24, 6.096], [2.362, 7.375, 8.767], [4.672, 8.145, 9.675], [2.216, 1.264, 15.514], [8.092, 7.309, 8.284], [8.351, 1.662, 9.517], [0.084, 1.585, 14.011], [6.114, 2.386, 13.851], [3.715, 9.208, 7.542], [8.571, 5.349, 12.196], [8.578, 8.534, 10.522], [5.203, 6.975, 5.9], [6.585, 2.294, 11.413], [8.313, 3.641, 7.868], [8.122, 7.992, 17.885], [7.296, 9.118, 11.302], [0.012, 2.103, 7.894], [10.33, 6.934, 9.286], [4.516, 6.73, 7.34], [3.172, 1.799, 6.02], [5.078, 5.465, 5.274], [3.427, 1.845, 7.631], [1.147, 5.67, 11.171], [10.224, 3.601, 9.858], [3.462, 0.288, 5.464], [4.916, 3.97, 7.586], [7.217, 9.848, 15.566], [3.742, 1.486, 11.82], [9.313, 2.744, 8.762], [1.916, 6.983, 11.72], [0.502, 9.185, 8.202], [8.669, 0.837, 18.243], [4.279, 4.282, 21.966], [1.803, 2.527, 23.724], [4.612, 6.032, 23.778], [9.861, 2.524, 23.779], [1.803, 6.029, 23.725], [5.446, 3.743, 16.406], [9.21, 6.219, 17.272], [3.169, 9.528, 22.251], [7.052, 9.53, 23.723], [5.757, 7.778, 23.353], [0.505, 4.274, 23.354], [4.279, 0.78, 21.967], [1.751, 7.779, 21.766], [0.504, 7.775, 23.352], [2.698, 7.733, 18.26], [8.271, 9.408, 20.076], [0.507, 0.775, 23.354], [8.42, 9.528, 22.251], [7.441, 9.74, 12.779], [4.854, 7.628, 19.555], [9.531, 0.776, 21.966], [1.703, 4.906, 16.231], [7.002, 7.775, 21.766], [7.961, 6.33, 15.715], [1.803, 9.527, 23.724], [3.028, 9.77, 20.193], [7.053, 6.03, 23.726], [8.971, 6.633, 13.11], [4.836, 8.982, 16.68], [6.972, 4.19, 19.605], [0.426, 2.408, 19.161], [2.922, 2.442, 20.021], [1.283, 7.555, 19.696], [1.364, 4.322, 19.618], [3.168, 6.031, 22.251], [5.754, 0.778, 23.354], [4.611, 9.528, 23.778], [7.049, 2.527, 23.723], [4.076, 9.218, 18.572], [9.516, 9.422, 18.31], [9.862, 6.026, 23.776], [1.752, 4.278, 21.768], [3.484, 6.009, 16.263], [8.418, 2.525, 22.252], [8.419, 6.026, 22.251], [4.609, 2.531, 23.779], [0.476, 9.61, 19.664], [8.267, 2.638, 20.152], [2.795, 5.922, 20.088], [9.529, 4.274, 21.967], [6.015, 2.248, 19.129], [3.169, 2.53, 22.251], [7.001, 0.777, 21.767], [5.494, 1.105, 16.632], [5.754, 4.279, 23.355], [9.447, 2.765, 17.671], [6.999, 4.279, 21.768], [0.19, 4.779, 17.828], [1.752, 0.78, 21.766], [9.53, 7.777, 21.964], [6.858, 7.776, 19.473], [7.791, 6.047, 20.054], [5.031, 4.492, 19.204], [7.218, 0.811, 19.664], [2.68, 4.288, 17.981], [4.28, 7.78, 21.964], [9.861, 9.525, 23.778], [1.672, 0.837, 19.699], [0.14, 10.489, 16.751], [4.04, 6.081, 18.386], [5.936, 9.854, 19.1], [0.213, 6.182, 15.664], [9.216, 0.344, 15.01], [0.003, 7.28, 14.189], [2.589, 0.274, 17.849], [7.546, 8.005, 14.306], [6.486, 2.429, 15.726], [5.545, 7.257, 14.426], [9.599, 8.781, 14.608], [4.324, 2.758, 18.063], [4.592, 3.898, 12.213], [8.18, 4.345, 17.91], [5.872, 5.775, 15.888], [5.998, 6.448, 17.822], [4.8, 10.196, 14.532], [0.273, 5.919, 20.101], [5.288, 0.442, 12.67], [0.03, 7.643, 18.04], [3.683, 8.281, 14.493], [6.582, 10.396, 10.486], [7.168, 4.621, 12.683]]}, "structure_after_r2SCAN": {"cell_angstrom": [10.5, 10.5, 29.0], "elements": "Si Si O O O O Si Si O Si Si Si O O Si O O O O O Si Si Si O Si Si O O Si Si O Si O O O O O Si Si O O O O O O O O O O O Si O Si O O O Si O O O Si O O O O O O O O Si Si O O O O O O O O Hf Hf O Hf Hf O O Hf O O Hf Hf O O O Hf O O O O O O O Hf O O Hf Hf Hf Hf O O Hf Hf O O O Hf Hf O O O O O O Hf O O Hf Hf O O O O Hf O O Hf O O O Hf O Hf O O Lu Ga O Lu Ga O O Lu O O Lu O O O Lu O Lu O O", "tags": "01010001011101111101010101100000111011110001101110110101101000011001101012222211222222211221121212121111111222211221222111212212121221111122111111111111111111111111", "positions_angstrom": [[0.085, 1.847, 6.292], [0.987, 8.03, 9.257], [5.733, 1.923, 8.955], [1.74, 3.308, 11.598], [9.48, 2.924, 5.661], [9.494, 8.159, 6.232], [8.336, 3.964, 6.288], [1.326, 10.545, 16.276], [6.788, 7.422, 6.002], [3.328, 3.01, 11.368], [6.826, 1.453, 10.023], [0.734, 2.424, 14.789], [6.843, 3.628, 5.713], [3.436, 6.771, 11.631], [4.552, 7.936, 11.311], [-0.011, 3.013, 16.146], [6.201, 7.893, 11.632], [1.73, 9.187, 15.581], [8.656, 5.58, 6.184], [8.269, 5.852, 10.61], [0.212, 9.227, 6.583], [0.442, 4.186, 11.188], [4.4, 2.756, 8.56], [9.699, 4.282, 12.252], [8.275, 7.118, 6.664], [8.767, 7.115, 9.724], [1.299, 8.306, 10.841], [4.267, 8.167, 5.221], [3.259, 9.254, 5.971], [3.869, 7.798, 8.339], [1.657, 8.867, 5.86], [5.261, 3.991, 5.974], [7.897, 2.185, 15.859], [4.011, 9.149, 12.189], [1.442, 7.333, 13.305], [4.216, 2.88, 5.349], [1.56, 3.804, 14.482], [5.279, 10.15, 15.842], [6.004, 3.372, 12.513], [3.605, 3.363, 9.795], [1.594, 2.156, 5.743], [10.28, 0.24, 6.096], [2.362, 7.375, 8.767], [4.688, 8.045, 9.692], [1.8, 1.334, 15.394], [8.092, 7.309, 8.284], [8.346, 1.663, 9.518], [-0.313, 1.653, 13.867], [5.92, 2.366, 13.798], [3.715, 9.208, 7.542], [8.465, 5.336, 12.164], [8.512, 8.506, 10.562], [5.203, 6.975, 5.9], [6.538, 2.266, 11.403], [8.313, 3.641, 7.868], [7.64, 8.035, 17.772], [7.24, 9.159, 11.306], [0.012, 2.103, 7.894], [10.304, 6.938, 9.287], [4.516, 6.73, 7.34], [3.172, 1.799, 6.02], [5.078, 5.465, 5.274], [3.427, 1.845, 7.631], [1.054, 5.7, 11.183], [10.181, 3.635, 9.844], [3.462, 0.288, 5.464], [4.916, 3.97, 7.586], [6.828, 9.814, 15.463], [3.657, 1.503, 11.709], [9.313, 2.744, 8.762], [1.808, 7.012, 11.738], [0.502, 9.185, 8.202], [8.199, 0.91, 18.141], [3.74, 4.351, 21.841], [1.264, 2.595, 23.599], [4.072, 6.1, 23.653], [9.322, 2.593, 23.653], [1.264, 6.098, 23.599], [4.99, 3.733, 16.291], [8.769, 6.268, 17.19], [2.63, 9.597, 22.126], [6.512, 9.599, 23.597], [5.218, 7.846, 23.227], [-0.034, 4.343, 23.228], [3.74, 0.848, 21.842], [1.212, 7.848, 21.64], [-0.035, 7.844, 23.227], [2.23, 7.784, 18.128], [7.774, 9.472, 19.94], [-0.032, 0.844, 23.228], [7.88, 9.596, 22.126], [7.374, 9.868, 12.752], [4.381, 7.68, 19.413], [8.992, 0.845, 21.841], [1.268, 4.932, 16.117], [6.463, 7.844, 21.64], [7.544, 6.338, 15.617], [1.264, 9.596, 23.599], [2.498, 9.79, 20.062], [6.514, 6.099, 23.6], [8.781, 6.646, 13.063], [4.422, 8.98, 16.576], [6.47, 4.268, 19.457], [-0.057, 2.474, 19.052], [2.437, 2.484, 19.906], [0.805, 7.655, 19.554], [0.865, 4.406, 19.501], [2.629, 6.1, 22.126], [5.215, 0.846, 23.228], [4.072, 9.597, 23.652], [6.51, 2.596, 23.598], [3.588, 9.28, 18.456], [9.015, 9.496, 18.156], [9.323, 6.094, 23.65], [1.212, 4.347, 21.643], [3.091, 6.053, 16.16], [7.879, 2.594, 22.127], [7.88, 6.095, 22.125], [4.07, 2.6, 23.654], [-0.034, 9.697, 19.513], [7.748, 2.714, 20.045], [2.292, 5.994, 19.966], [8.99, 4.342, 21.842], [5.562, 2.322, 18.954], [2.63, 2.599, 22.126], [6.462, 0.846, 21.641], [5.143, 1.089, 16.574], [5.215, 4.348, 23.229], [9.011, 2.811, 17.526], [6.46, 4.348, 21.643], [-0.268, 4.822, 17.706], [1.212, 0.849, 21.641], [8.991, 7.846, 21.838], [6.382, 7.831, 19.366], [7.319, 6.108, 19.95], [4.505, 4.505, 19.132], [6.736, 0.882, 19.538], [2.21, 4.338, 17.871], [3.741, 7.849, 21.839], [9.322, 9.594, 23.652], [1.166, 0.903, 19.579], [-0.311, 10.596, 16.604], [3.577, 6.116, 18.29], [5.422, 9.928, 19.012], [-0.173, 6.243, 15.592], [8.768, 0.373, 14.751], [-0.25, 7.377, 14.151], [2.141, 0.376, 17.735], [7.206, 7.95, 14.19], [6.101, 2.441, 15.697], [5.189, 7.276, 14.334], [9.257, 8.808, 14.554], [3.812, 2.768, 17.974], [4.511, 3.911, 12.147], [7.729, 4.378, 17.783], [5.438, 5.77, 15.809], [5.579, 6.387, 17.774], [4.434, 10.247, 14.452], [-0.221, 6.016, 19.94], [5.124, 0.434, 12.629], [-0.443, 7.732, 17.903], [3.33, 8.315, 14.503], [6.557, 10.373, 10.406], [7.07, 4.592, 12.631]]}, "run_times": ["melt and quench of 2 cells with the learned potential PET-MAD, 64 runs (164 atoms): 2,304 to 6,166 s each on 4 vCPUs (AMD EPYC, Intel Xeon).", "r²SCAN relaxation, 128 runs (164 atoms): 111 to 1,505 s each on 16 vCPUs (AMD EPYC, Intel Xeon).", "HSE06 single point, 4 runs (164 atoms): 470 to 1,416 s each on 16 vCPUs (AMD EPYC, Intel Xeon)."]}